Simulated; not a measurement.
{"step": "PH* → H* + P*", "face": "Mo₅Si₃(110)", "about": "Part of a network of reactions for the thermal atomic layer deposition of Mo5Si3 on itself. The slab was cut from the crystal at rev-vdW-DF2's lattice (a = 9.661, c = 4.905 Å), and is 6.8 Å thick, with its lowest 39% of atoms held and Si outermost. In rev-vdW-DF2 it had the lowest surface energy of 18 endings of 3 low-index faces that aren't polar, each in its smallest cell, at chemical potentials midway between those of the film's equilibria with its two neighbouring solids. In rev-vdW-DF2's tests of this slab with Cl, CO and an adatom, a finer k-mesh than the energies' moved an energy of adsorption by up to 0.01 eV (0.7%), a wider cell (where the site was the same) by 0.010 eV (0.5%), and more held layers by 0.11 eV (5.8%), where the percentages are of those energies' mean size.", "method": "Plane-wave PAW DFT in our DFT code. rev-vdW-DF2 made the structures and vibrations, from starts that learned potentials proposed, and r²SCAN+rVV10, optB88-vdW and RPBE are single points on those structures. optB88-vdW is close kin to rev-vdW-DF2, so their agreement shows little, and RPBE has no dispersion, so it binds large fragments too weakly. A star marks what is adsorbed. Each fragment is alone in its cell on a clean face, where a film that grows is crowded and rough. Energies are electronic, with no zero-point energy unless they say so. The slab is Mo30Si24, with its lowest 21 atoms held, in a cell of 1.01 nm² by 22.5 Å, with a dipole correction. Its k-mesh is 2×2 shifted for structures and 3×3 for energies, which are extrapolated from a Gaussian smearing of 0.2 eV. Each energy had a search for lower electronic states. rev-vdW-DF2's also tested for a magnet, and the other methods have spin only where it found one. Wavenumbers are with the slab held still, so by the reduced mass the stretch of a bond to one of its atoms is too low, by up to about half where that atom is much the lighter. Reactants and products are each at their lowest found, and apart, from runs that aren't among those timed here. Atoms count as bonded within 1.22 times the sum of their covalent radii plus 0.1 Å, and hollows of different stacking aren't told apart.", "search": "The learned potential PET-MAD began 18 scans and 40 guesses with the bonds half made, and refined the lowest, which it also tried at 24 other places. Another learned potential climbed from 32 copies of the lowest tops. DFT tried 3 of the lowest paths, and a lower one may exist. Moves between sites and conformers are taken to be faster than the step. One calculator jumped between all these structures, which is the likely cause of any warning on its trajectory's energy.", "known_errors": ["Against 15 barriers of small molecules on Ru, Rh, Ir and NiAl, derived from measurements (three are those of functionals that match molecular beams, one of them RPBE), the mean absolute error was 0.41 eV (46% of the mean size) in rev-vdW-DF2, 0.50 (55%) in r²SCAN+rVV10, 0.35 (39%) in optB88-vdW and 0.16 (18%) in RPBE. On average rev-vdW-DF2 put the 7 from the gas 0.56 eV (77%) too low, the 5 splittings on the surface 0.29 eV (31%) too low and the 3 recombinations 0.28 eV (22%) too high. In rev-vdW-DF2, 29 differences between them of over 0.2 eV (0.87 on average) were 58% off, and 86% had the right sign. So rev-vdW-DF2 missed our pass mark (0.2 eV and 25%, with differences under 50% off and 85% right in sign). RPBE met it. Trends between faces are barely tested. No measured case had a halogen, a precursor or a large ligand, or was on Mo or a silicide.", "A random 162 steps were searched again on PET-MAD alone, about three times as hard and from another seed. In rev-vdW-DF2 its top was over 0.1 eV lower (about 14% of a typical barrier) in 24, and that much higher in 11. Only 10 of the lower ones were converged saddles that lead to the products, and those were at most 0.5 eV lower.", "As a test of the program alone, VASP made r²SCAN+rVV10 single points on the same structures for 1099 steps of smaller fragments without spin. Its barriers differed from our DFT code's by a mean 0.004 eV (0.6% of their mean size), and by at most 0.03."], "outcome": "The top is a saddle that was converged on DFT's forces, with a negative curvature along its mode. DFT relaxations from its two sides gave the structures before and after it. Those could stop at 0.05 eV/Å, so either may be a shelf and no true minimum.", "top_above_the_reactants_eV": {"rev-vdW-DF2": 0.17, "r²SCAN+rVV10": 0.2, "optB88-vdW": 0.2, "RPBE": 0.18, "range": "0.03 eV, 16% of their mean size (0.03 eV without RPBE)"}, "reaction_energy_eV": {"rev-vdW-DF2": -0.66, "r²SCAN+rVV10": -0.67, "optB88-vdW": -0.67, "RPBE": -0.64, "range": "0.03 eV, 5% of their mean size (0.01 eV without RPBE)", "signs": "agree"}, "rates": {"about": "By transition-state theory, at kT/h over the highest in free energy of the top and the two sides, with no tunnelling, diffusion or count of equivalent paths. Where two fragments meet, a constant is per site, and is to be multiplied by both coverages. The adsorbate's atoms vibrate harmonically on a rigid slab, with imaginary modes and those under 50 cm⁻¹ raised to that, which understates the entropy of what is loosely bound.", "°C": [200, 300, 400], "forward": {"rev-vdW-DF2_zero_point_change_to_the_top_eV": -0.08, "rev-vdW-DF2_prefactor_over_the_top_at_300_°C_per_s": "7.9e+12", "log10_rate_constant_per_s": {"rev-vdW-DF2": [11.9, 12.1, 12.2], "r²SCAN+rVV10": [11.5, 11.8, 12.0], "optB88-vdW": [11.5, 11.8, 12.0], "RPBE": [11.7, 12.0, 12.1], "range": [0.4, 0.3, 0.2], "range_without_RPBE": [0.4, 0.3, 0.2]}}, "backward": {"rev-vdW-DF2_zero_point_change_to_the_top_eV": -0.06, "rev-vdW-DF2_prefactor_over_the_top_at_300_°C_per_s": "9.5e+12", "log10_rate_constant_per_s": {"rev-vdW-DF2": [4.7, 6.2, 7.3], "r²SCAN+rVV10": [4.2, 5.8, 6.9], "optB88-vdW": [4.3, 5.8, 7.0], "RPBE": [4.8, 6.2, 7.3], "range": [0.6, 0.4, 0.4], "range_without_RPBE": [0.5, 0.4, 0.4]}}}, "in_rev-vdW-DF2": {"apart": {"PH*": "P to 2 Mo and 1 Si", "H*": "H to 2 Mo", "P*": "P to 2 Mo and 1 Si"}, "along_the_path": {"before": {"eV_against_the_top_on_the_structures_mesh": -0.17, "parting_P1–H2_Å": 1.54, "bonded": "P to 2 Mo and 1 Si; H to 1 Mo"}, "top": {"eV_against_the_top_on_the_structures_mesh": 0.0, "parting_P1–H2_Å": 1.96, "bonded": "P to 2 Mo and 1 Si; H to 1 Mo and 1 Si"}, "after": {"eV_against_the_top_on_the_structures_mesh": -0.01, "parting_P1–H2_Å": 2.16, "bonded": "P to 2 Mo and 1 Si; H to 1 Mo and 1 Si"}}, "at_the_top": {"bonds_to_the_slab_Å": {"P1–Si(s)": [2.32], "P1–Mo(s)": [2.41, 2.51], "H2–Mo(s)": [1.83], "H2–Si(s)": [1.83]}, "bader_charge_e": -0.89, "bader_charges_e": {"P1": -0.61, "H2": -0.28}, "work_function_eV": {"clean": 4.92, "with_it": 4.93}, "d_band_centre_of_the_bonded_atoms_when_clean_eV": -0.32, "largest_move_of_a_slab_atom_Å": 0.18, "wavenumbers_cm-1": "363i 212 250 349 613 1394", "structure_Å": "P1 0.00 0.00 0.86; H2 1.28 1.46 0.67; Si(s) 1.24 -1.00 -0.83; Mo(s) 0.33 1.80 -0.86; Mo(s) -1.61 -0.26 -0.91; Si(s) 2.64 2.49 -0.01"}}, "run_times": ["a search for a fragment's poses with the learned potential PET-MAD (56 atoms): 84 s on 16 vCPUs (AMD EPYC).", "a search for a step's saddles with the learned potential PET-MAD (56 atoms): 629 s on 16 vCPUs (AMD EPYC).", "rev-vdW-DF2 search for a saddle and its ends in our DFT code, with the learned potential PET-MAD choosing the steps, 2 runs (56 atoms): 177 to 363 s each on 16 vCPUs (AMD EPYC, Intel Xeon).", "rev-vdW-DF2 relaxation of a slab in our DFT code (54 atoms): 20 s on 16 vCPUs (AMD EPYC).", "rev-vdW-DF2 single point on a slab in our DFT code, with a search for lower electronic states, 3 runs (54 to 56 atoms): 14 to 259 s each on 16 vCPUs (AMD EPYC, Intel Xeon).", "r²SCAN+rVV10 single point on a slab in our DFT code, with a search for lower electronic states, 2 runs (54 to 56 atoms): 93 to 105 s each on 16 vCPUs (Intel Xeon).", "optB88-vdW single point on a slab in our DFT code, with a search for lower electronic states, 2 runs (54 to 56 atoms): 19 to 44 s each on 16 vCPUs (AMD EPYC, Intel Xeon).", "RPBE single point on a slab in our DFT code, with a search for lower electronic states, 2 runs (54 to 56 atoms): 16 to 40 s each on 16 vCPUs (AMD EPYC, Intel Xeon).", "searches for saddles and their ends with a learned potential, and not DFT (56 atoms): 13 s on one shared H100.", "rev-vdW-DF2 force constants of an adsorbate by finite differences in our DFT code (56 atoms): 111 s on 16 vCPUs (AMD EPYC)."]}